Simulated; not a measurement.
{"formula": "AgBF4", "space_group": "Pnma", "property": "electronic permittivity and Born charges", "method": {"name": "HSE06 perturbation theory, with the ions held, on the structure from r²SCAN", "program": "dft", "known_error": "In our tests of HSE06 on 19 crystals without moments, the electronic permittivity was typically 2% from the measured one, and at worst 35% too low."}, "notes": ["The indices and the reflectance, at normal incidence, hold well below the gap and above the vibrations, and the polarisability is by Clausius and Mossotti's relation. A single permittivity is a mean over directions, and the single index and the reflectance follow from the mean electronic permittivity. The principal indices are listed lowest first, and the birefringence is their spread.", "Tensors have x along a and y in the plane of a and b, and a Born tensor is that of the atom at its site's listed position, with a row for each direction of the field. An element's sites are numbered in the structure's order.", "The structure's stability wasn't tested in HSE06.", "The remaining notes are on the crystal's structure and ground state.", "r²SCAN puts Cu's and Ag's filled d levels too high, so such a compound's gap is typically 1 to 2 eV too narrow, and can close."], "structure": {"cell": {"a": 8.016, "b": 5.25, "c": 6.709}, "sites": [["Ag", "4c", 0.1792, 0.25, 0.1675], ["B", "4c", 0.0665, 0.25, 0.6847], ["F", "4c", 0.2008, 0.25, 0.5523], ["F", "4c", 0.4153, 0.25, 0.9164], ["F", "8d", 0.0767, 0.0321, 0.8076]], "relaxed_in": "r²SCAN", "starting_structure": "a measured one from the Crystallography Open Database"}, "values": {"electronic_permittivity": 2.17, "refractive_index": 1.47, "principal_refractive_indices": [1.472, 1.475, 1.475], "birefringence": 0.003, "reflectance_below_the_gap": 0.037, "electronic_polarisability_Å3_per_formula_unit": 4.73, "electronic_permittivity_tensor": [[2.18, 0, 0], [0, 2.17, 0], [0, 0, 2.17]], "born_charges_e": [{"site": "Ag", "mean": 1.41, "tensor": [[1.49, 0, -0.03], [0, 1.35, 0], [-0.04, 0, 1.4]]}, {"site": "B", "mean": 2.41, "tensor": [[2.37, 0, 0.04], [0, 2.49, 0], [-0.01, 0, 2.38]]}, {"site": "F1", "mean": -0.94, "tensor": [[-1.0, 0, 0.33], [0, -0.74, 0], [0.33, 0, -1.08]]}, {"site": "F2", "mean": -0.93, "tensor": [[-1.26, 0, 0.39], [0, -0.65, 0], [0.39, 0, -0.86]]}, {"site": "F3", "mean": -0.98, "tensor": [[-0.8, -0.01, -0.01], [-0.02, -1.22, 0.28], [0.01, 0.28, -0.92]]}]}, "ground_state": {"method": "r²SCAN", "program": "dft", "energy_above_hull_meV_per_atom": 0, "magnetic_order": "none"}, "run_times": {"this_property": ["HSE06 single point (24 atoms, 12 k-points): 23 s on 16 vCPUs (AMD EPYC).", "HSE06 DFPT permittivity and Born charges with their ground state (24 atoms, 12 k-points): 4.2 min on 16 vCPUs (AMD EPYC).", "Together these used 74 vCPU-minutes."]}}